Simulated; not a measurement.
{"step": "cyclo[CCH(O)CH2CH2CCHCH2CH2]* + O* → cyclo[CCH(O)CH2CH2CCHCH2CH]* + OH*", "face": "Rh(211)", "about": "Part of a network of reactions for the thermal atomic layer deposition of Rh on itself. The slab was cut from the crystal at rev-vdW-DF2's lattice (a = 3.811 Å), and is 8.4 Å thick, with its lowest 50% of atoms held. It has (111) terraces three atoms wide, between (100) steps. In rev-vdW-DF2's tests of this slab with Cl, CO and an adatom, a finer k-mesh than the energies' moved an energy of adsorption by up to 0.02 eV (1.3%), a wider cell (where the site was the same) by 0.006 eV (0.4%), and more held layers by 0.03 eV (1.7%), where the percentages are of those energies' mean size. The clean slab has no moment in rev-vdW-DF2, but r²SCAN+rVV10 has a magnetic state that is 2 meV an atom lower, which isn't used.", "method": "Plane-wave PAW DFT in our DFT code. rev-vdW-DF2 made the structures and vibrations, from starts that learned potentials proposed, and r²SCAN+rVV10, optB88-vdW and RPBE are single points on those structures. optB88-vdW is close kin to rev-vdW-DF2, so their agreement shows little, and RPBE has no dispersion, so it binds large fragments too weakly. A star marks what is adsorbed. Each fragment is alone in its cell on a clean face, where a film that grows is crowded and rough. Energies are electronic, with no zero-point energy unless they say so. The slab is Rh120, with its lowest 60 atoms held, in a cell of 1.78 nm² by 25 Å, with a dipole correction. Its k-mesh is 2×2 shifted for structures and 2×2 shifted for energies, which are extrapolated from a Gaussian smearing of 0.2 eV. Each energy had a search for lower electronic states. rev-vdW-DF2's also tested for a magnet, and the other methods have spin only where it found one. Wavenumbers are with the slab held still, so by the reduced mass the stretch of a bond to one of its atoms is too low, by up to about half where that atom is much the lighter. Reactants and products are each at their lowest found, and apart, from runs that aren't among those timed here. Atoms count as bonded within 1.22 times the sum of their covalent radii plus 0.1 Å, and hollows of different stacking aren't told apart.", "search": "The learned potential PET-MAD began 18 scans and 40 guesses with the bonds half made, and refined the lowest, which it also tried at 24 other places. Another learned potential climbed from 32 copies of the lowest tops. DFT tried 3 of the lowest paths, and a lower one may exist. Moves between sites and conformers are taken to be faster than the step. One calculator jumped between all these structures, which is the likely cause of any warning on its trajectory's energy.", "known_errors": ["Against 15 barriers of small molecules on Ru, Rh, Ir and NiAl, derived from measurements (three are those of functionals that match molecular beams, one of them RPBE), the mean absolute error was 0.41 eV (46% of the mean size) in rev-vdW-DF2, 0.50 (55%) in r²SCAN+rVV10, 0.35 (39%) in optB88-vdW and 0.16 (18%) in RPBE. On average rev-vdW-DF2 put the 7 from the gas 0.56 eV (77%) too low, the 5 splittings on the surface 0.29 eV (31%) too low and the 3 recombinations 0.28 eV (22%) too high. In rev-vdW-DF2, 29 differences between them of over 0.2 eV (0.87 on average) were 58% off, and 86% had the right sign. So rev-vdW-DF2 missed our pass mark (0.2 eV and 25%, with differences under 50% off and 85% right in sign). RPBE met it. Trends between faces are barely tested. No measured case had a halogen, a precursor or a large ligand, or was on Mo or a silicide.", "A random 162 steps were searched again on PET-MAD alone, about three times as hard and from another seed. In rev-vdW-DF2 its top was over 0.1 eV lower (about 14% of a typical barrier) in 24, and that much higher in 11. Only 10 of the lower ones were converged saddles that lead to the products, and those were at most 0.5 eV lower.", "As a test of the program alone, VASP made r²SCAN+rVV10 single points on the same structures for 1099 steps of smaller fragments without spin. Its barriers differed from our DFT code's by a mean 0.004 eV (0.6% of their mean size), and by at most 0.03."], "outcome": "The top is a saddle that was converged on DFT's forces, with a negative curvature along its mode. DFT relaxations from its two sides gave the structures before and after it. Those could stop at 0.05 eV/Å, so either may be a shelf and no true minimum.", "top_above_the_reactants_eV": {"rev-vdW-DF2": 1.58, "r²SCAN+rVV10": 1.66, "optB88-vdW": 1.58, "RPBE": 1.48, "range": "0.18 eV, 11% of their mean size (0.08 eV without RPBE)"}, "reaction_energy_eV": {"rev-vdW-DF2": -0.64, "r²SCAN+rVV10": -0.69, "optB88-vdW": -0.62, "RPBE": -0.61, "range": "0.08 eV, 12% of their mean size (0.07 eV without RPBE)", "signs": "agree"}, "rates": {"about": "By transition-state theory, at kT/h over the highest in free energy of the top and the two sides, with no tunnelling, diffusion or count of equivalent paths. Where two fragments meet, a constant is per site, and is to be multiplied by both coverages. The adsorbate's atoms vibrate harmonically on a rigid slab, with imaginary modes and those under 50 cm⁻¹ raised to that, which understates the entropy of what is loosely bound.", "°C": [200, 300, 400], "forward": {"rev-vdW-DF2_zero_point_change_to_the_top_eV": -0.1, "rev-vdW-DF2_prefactor_over_the_top_at_300_°C_per_s": "1.2e+13", "log10_rate_constant_per_s": {"rev-vdW-DF2": [-2.7, 0.1, 2.1], "r²SCAN+rVV10": [-3.6, -0.6, 1.5], "optB88-vdW": [-2.8, 0.0, 2.0], "RPBE": [-1.7, 0.9, 2.8], "range": [1.9, 1.5, 1.3], "range_without_RPBE": [0.9, 0.7, 0.6]}}, "backward": {"rev-vdW-DF2_zero_point_change_to_the_top_eV": -0.09, "rev-vdW-DF2_prefactor_over_the_top_at_300_°C_per_s": "6.3e+12", "log10_rate_constant_per_s": {"rev-vdW-DF2": [-9.9, -5.9, -3.1], "r²SCAN+rVV10": [-11.3, -7.1, -4.1], "optB88-vdW": [-9.7, -5.8, -3.0], "RPBE": [-8.5, -4.7, -2.1], "range": [2.8, 2.4, 2.0], "range_without_RPBE": [1.6, 1.3, 1.1]}}}, "in_rev-vdW-DF2": {"apart": {"cyclo[CCH(O)CH2CH2CCHCH2CH2]*": "O to 2 Rh; C to 2 Rh (×2); C to 1 Rh (×2); H to 1 Rh", "O*": "O to 2 Rh", "OH*": "O to 2 Rh", "cyclo[CCH(O)CH2CH2CCHCH2CH]*": "O to 2 Rh; C to 2 Rh (×2); C to 1 Rh (×2)"}, "along_the_path": {"before": {"eV_against_the_top_on_the_structures_mesh": -1.04, "parting_C5–H6_Å": 1.1, "forming_H6–O20_Å": 2.27, "bonded": "O to 2 Rh; C to 2 Rh (×2); C to 1 Rh; O to 3 Rh"}, "top": {"eV_against_the_top_on_the_structures_mesh": 0.0, "parting_C5–H6_Å": 1.43, "forming_H6–O20_Å": 1.34, "bonded": "O to 2 Rh (×2); C to 2 Rh (×2); C to 1 Rh (×2); H to 1 Rh"}, "after": {"eV_against_the_top_on_the_structures_mesh": -0.77, "parting_C5–H6_Å": 2.38, "forming_H6–O20_Å": 0.98, "bonded": "O to 2 Rh (×2); C to 2 Rh (×2); C to 1 Rh (×2)"}}, "at_the_top": {"bonds_to_the_slab_Å": {"O1–Rh(s)": [2.09, 2.15], "C4–Rh(s)": [1.99, 2.04], "C5–Rh(s)": [2.33], "H6–Rh(s)": [1.99], "C11–Rh(s)": [2.15], "C13–Rh(s)": [2.04, 2.09], "O20–Rh(s)": [2.02, 2.04]}, "own_bonds_Å": {"O1–C2": 1.43, "C2–C4": 1.5, "C4–C5": 1.47, "C5–C8": 1.56, "C8–C11": 1.53, "C11–C13": 1.44, "C13–C14": 1.51, "C2–C17": 1.54, "C14–C17": 1.55}, "bader_charge_e": -1.3, "bader_charges_e": {"O1": -0.95, "C2": 0.5, "C4": -0.2, "C5": -0.17, "C8": 0.06, "C11": -0.08, "C13": -0.21, "C14": 0.04, "C17": 0.04, "O20": -0.83}, "work_function_eV": {"clean": 5.14, "with_it": 4.57}, "d_band_centre_of_the_bonded_atoms_when_clean_eV": -1.76, "largest_move_of_a_slab_atom_Å": 0.19, "wavenumbers_cm-1": "1581i 111 136 172 209 211 239 248 283 297 320 351 378 427 452 466 481 506 548 645 651 687 775 809 821 841 853 873 898 945 981 998 1016 1051 1119 1128 1148 1163 1174 1207 1225 1241 1250 1285 1298 1312 1343 1358 1407 1413 1431 2871 2896 2907 2939 2951 2959 2967 2989 2991", "structure_Å": "O1 0.00 0.00 0.60; C2 -0.65 -0.68 1.68; H3 0.05 -1.44 2.09; C4 -1.93 -1.33 1.28; C5 -2.80 -2.04 2.23; H6 -3.76 -2.86 1.54; H7 -2.28 -2.65 2.98; C8 -3.88 -1.09 2.83; H9 -3.53 -0.80 3.84; H10 -4.84 -1.61 2.97; C11 -4.11 0.14 1.96; H12 -5.17 0.39 1.82; C13 -3.16 1.17 1.66; C14 -1.88 1.52 2.38; H15 -1.30 2.21 1.74; H16 -2.14 2.08 3.29; C17 -0.94 0.35 2.79; H18 0.02 0.79 3.11; H19 -1.35 -0.19 3.66; O20 -4.85 -3.27 0.88; Rh(s) -0.88 0.29 -1.34; Rh(s) 1.53 -0.62 -0.68; Rh(s) -3.13 -0.19 0.07; Rh(s) -2.41 -2.84 0.07; Rh(s) -3.66 2.41 0.12; Rh(s) -5.04 -1.99 -0.67; Rh(s) -4.48 -4.60 -0.61"}}, "notes": ["Whatever has over nine atoms other than H is in a wider cell than the rest. Each energy is taken against its own cell's clean slab."], "run_times": ["a search for a fragment's poses with the learned potential PET-MAD (139 atoms): 1,332 s on 16 vCPUs (Intel Xeon).", "a search for a step's saddles with the learned potential PET-MAD (140 atoms): 2,561 s on 16 vCPUs (AMD EPYC).", "rev-vdW-DF2 search for a saddle and its ends in our DFT code, with the learned potential PET-MAD choosing the steps, 2 runs (140 atoms): 1,511 to 3,456 s each on 16 vCPUs (Intel Xeon).", "rev-vdW-DF2 relaxation of a slab in our DFT code (120 atoms): 124 s on 16 vCPUs (AMD EPYC).", "rev-vdW-DF2 single point on a slab in our DFT code, with a search for lower electronic states, 3 runs (120 to 140 atoms): 351 to 678 s each on 16 vCPUs (AMD EPYC, Intel Xeon).", "r²SCAN+rVV10 single point on a slab in our DFT code, with a search for lower electronic states, 2 runs (120 to 140 atoms): 295 to 357 s each on 16 vCPUs (AMD EPYC).", "optB88-vdW single point on a slab in our DFT code, with a search for lower electronic states, 2 runs (120 to 140 atoms): 85 to 126 s each on 16 vCPUs (AMD EPYC).", "RPBE single point on a slab in our DFT code, with a search for lower electronic states, 2 runs (120 to 140 atoms): 110 to 174 s each on 16 vCPUs (AMD EPYC, Intel Xeon).", "searches for saddles and their ends with a learned potential, and not DFT (140 atoms): 24 s on one shared H100.", "rev-vdW-DF2 force constants of an adsorbate by finite differences in our DFT code, 4 runs (140 atoms): 2,198 to 3,214 s each on 16 vCPUs (AMD EPYC, Intel Xeon)."]}